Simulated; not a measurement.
{"formula": "Ba2LaBiO6", "space_group": "C2/m", "property": "point defect", "of": {"defect": "N on O's site", "site": ["O", "8j", 0.043, 0.2613, 0.3099]}, "method": {"name": "HSE06 supercell at one k-point, with the atoms held where r²SCAN left them after a search in PBEsol, and corrected for its size", "program": "VASP 6.6.1, with our DFT code for the band gap and the permittivities, and pydefect 0.10.1 for the correction", "known_error": "Only two deep acceptors' levels were checked, which were 0.06 and 0.13 eV deeper than measured."}, "notes": ["Only the nearest neighbours are listed, so longer bonds may be left out.", "In such a compound of Bi, HSE06's gap may be too wide as well as too narrow, and the levels' depths err with it.", "The remaining notes are on the crystal's structure and ground state.", "The gap in r²SCAN is typically 20 to 30% too narrow, by our tests."], "caution": "Some of these results are doubtful; see the notes after them.", "structure": {"cell": {"a": 10.715, "b": 6.205, "c": 6.27, "beta": 125.11}, "sites": [["Ba", "4i", 0.2475, 0, 0.739], ["La", "2a", 0, 0, 0], ["Bi", "2d", 0, 0.5, 0.5], ["O", "4i", 0.266, 0, 0.1887], ["O", "8j", 0.043, 0.2613, 0.3099]], "relaxed_in": "r²SCAN", "starting_structure": "a calculated one from the Materials Project"}, "values": {"host_band_gap_eV": 3.5, "stable_charges": null, "transition_levels": [{"charges": "+3/+2", "above_valence_band_eV": 0.34, "below_conduction_band_eV": 3.16}, {"charges": "+2/0", "above_valence_band_eV": null, "below_conduction_band_eV": null}, {"charges": "0/-1", "above_valence_band_eV": 2.02, "below_conduction_band_eV": 1.48}]}, "ground_state": {"method": "r²SCAN", "program": "our DFT code", "energy_above_hull_meV_per_atom": 0, "magnetic_order": "none"}, "notes_on_the_results": {"notes": ["Charges from +3 to −1 were calculated, in a supercell of 60 atoms whose images lie 10.7 Å apart. There, at one mean-value k-point, away from Γ, VASP relaxed 16 defect structures with PBEsol, and then, with r²SCAN, the best at each charge that the defect held. A relaxation stops, often at its first step in the second functional, once it is predicted to gain under 4 meV more in the first or 8 meV in the second, and that gain is counted. One that runs out of steps may have up to 50 meV left. The size correction (after Kumagai and Oba) uses a static permittivity of 19 to 29 by axis. Of two sites it is on the one that is lowest at a charge of −1, by 0.09 eV in PBEsol. Its other charges were started only there, and on another site its levels may differ.", "VASP then ran HSE06 on five of the defect's structures and on the perfect cell, with the atoms held. Those are the states that were stable in r²SCAN or might become so, and the hybrid hasn't tested any other charge. The valence-band top is the perfect cell's highest level, moved by r²SCAN's step from its k-point to the true top, and the gap of 3.5 eV is HSE06's by our DFT code. These values leave out spin–orbit coupling, which narrows the ground state's gap by 0.03 eV.", "At a charge of +1 it was run only without spin, between two states that have spin. So a lower state there may have been missed, and the level that skips it isn't settled.", "As the Fermi level rises through the gap, the defect's charge seems to go from +3 to +2, then 0, then −1. (+3/+2) lies 0.34 eV above the valence-band top and 3.16 eV below the conduction-band bottom. (+2/0) isn't settled, and came out 1.93 eV above the valence-band top and 1.57 eV below the conduction-band bottom. It takes more than one electron at once, but there the charge +1 lies 0.10 eV higher, so near that a negative U isn't shown. (0/−1) lies 2.02 eV above the valence-band top and 1.48 eV below the conduction-band bottom.", "Counting from the valence-band top, the study from r²SCAN's energies, in the same gap, has (+3/+2) at 0.82 eV; (+2/0) at 1.67 eV; (0/−1) at 2.05 eV.", "At a charge of −1, it has 1 Bi at 2.09 Å, 1 La at 2.30 Å and 2 Ba at 2.90 Å, where O had 1 Bi at 2.11 Å, 1 La at 2.36 Å and 2 Ba at 2.81 to 2.85 Å. At a charge of 0, with one unpaired electron and 81% of the atoms' spin on one N, it has 1 Bi at 2.14 Å, 1 La at 2.44 Å and 2 Ba at 2.87 to 2.91 Å, where O had 1 Bi at 2.11 Å, 1 La at 2.36 Å and 2 Ba at 2.81 to 2.85 Å. At a charge of +2, with one unpaired electron and 54% of the atoms' spin on one N, it has 2 O at 1.35 Å, where O had 1 Bi at 2.11 Å, 1 La at 2.36 Å and 2 Ba at 2.81 to 2.85 Å (of which 2 Ba are now 3.57 to 4.46 Å away, 1 La is now 2.66 Å away and 1 Bi is now 2.63 Å away), and lies 1.3 Å off the site, and one O atom has moved 1.5 Å towards the defect's site. At a charge of +3, it has 1 O at 1.24 Å and 1 Bi at 2.24 Å, where O had 1 Bi at 2.11 Å, 1 La at 2.36 Å and 2 Ba at 2.81 to 2.85 Å (of which 2 Ba are now 3.77 to 4.32 Å away and 1 La is now 2.87 Å away), and lies 1.3 Å off the site, and 2 O atoms have moved 0.8 to 1.0 Å off their sites.", "At a charge of +1, HSE06 leaves a force of 0.7 eV/Å, net of any in the perfect cell, on an atom of a localised state that misses being stable by 0.10 eV, so that state might gain up to some tenths of an eV by relaxing.", "At a charge of +3 at least one starting structure didn't settle, or rearranged the whole cell, and is left out."]}, "run_times": {"this_property": ["Our DFT code, r²SCAN single point (10 atoms, 60 k-points): 8 s on 4 vCPUs (AMD EPYC).", "Our DFT code, HSE06 single point with band energies (10 atoms, 60 k-points, bands at 6 k-points): 86 s on 16 vCPUs (AMD EPYC).", "Our DFT code, r²SCAN single point with band energies (10 atoms, 5×5×5 k-mesh, bands at 4 k-points): 12 s on 4 vCPUs (AMD EPYC).", "Our DFT code, r²SCAN DFPT Γ-point phonons, permittivity and Born charges with their ground state (10 atoms, 96 k-points, further k-points of its own for the field's response): 30 s on 16 vCPUs (AMD EPYC).", "pydefect, finite-size charge corrections, 21 runs: 2 to 4 s each on 4 vCPUs, summing to 51 s.", "Its runs, timed or not, include those on the perfect crystal, and the semilocal search for the defect's structures."]}}